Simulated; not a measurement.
{"material": "amorphous Y₁O₁.₀₉N₀.₂₇ on Si", "family": "amorphous insulators on silicon, germanium and other cubic channels", "design": {"channel": "Si", "host": "Y", "guest": null, "share": 0.2, "nitrogen": 0.2}, "what": "band alignment of amorphous Y₁O₁.₀₉N₀.₂₇ and Si(001), as the mean of 8 stacks", "method": "A stack is periodic, with two abrupt interfaces on Si(001), and has no native oxide, interlayer or hydrogen. No fixed charge is added. The insulator has just enough extra anions to take the electrons of the faces' cut bonds. The insulator was melted and quenched between the faces by the learned potential PET-MAD, with every mass set to 25 u, under restraints that keep the channel whole, its back bonds free of anions, the anions apart and the film unpolarised. Then r²SCAN relaxed it for up to about eight steps at one k-point, with the channel's inner planes held, and lined up the two sides by the potentials at their atoms. The insulator's edges are medians over 5 cells of the glass alone, which PET-MAD quenched and r²SCAN relaxed. They are from PBE0 with 1/ε∞ of exact exchange, in one snapshot of PET-MAD's zero-point and 300 K vibrations. The channel's edges are HSE06's at r²SCAN's lattice, with the valence edge raised as spin–orbit coupling raises r²SCAN's. The code is our DFT code, but for the channel's lattice and spin–orbit shift and the glass's ε∞, which are VASP's. VASP is version 6.6.1, in our patched build r9 for the channel, and its unpatched build for the permittivity. Stacks and cells of the glass are tested by their structures, with limits of our own, and those that fail are left out of the means. A stack fails if no chain of bonds leads through its insulator, if it holds a molecule of N₂, or if it partly crystallised. A cell of the glass fails for either of the last two reasons, and also counts as partly crystallised if neighbouring cations' bond-order vectors q₆ overlap by over 0.5 on average. One with a bond between two anions is also run in r²SCAN on 2×2×2 k-points, and fails unless it has a gap of at least 0.5 eV there. Any that fail several tests are counted under only one. The method's own check against measurements was made without these tests. In 1 of the 8 stacks that count, the potential bends inside the channel as if that had lost electrons to the film. The optical permittivity is from r²SCAN in VASP.", "check_against_measurements": {"summary": "This method failed its check, against internal photoemission from one group on 12 channels and photoemission from seven groups on silicon. Between channels, a change in the insulator's conduction edge over the channel's valence edge was 0.68 eV off (root mean square), where 0.5 was allowed and predicting no change gives 0.70. A change of insulator was 0.69 eV off for electrons, against 0.64, and 0.87 for holes, against 0.92. Without silica, both were about twice as far off as predicting no change. Against internal photoemission, the conduction edges of insulators other than silica lay 0.5 eV too low on silicon, on average, and 0.5 eV too high on germanium. Barriers for holes were 0.7 eV too high on average, and Al₂O₃'s and HfO₂'s on silicon 0.9 to 2.3 eV too high. Nine of the alloy channels weren't compared, SiGe among them. The channel's gap, which the barrier for electrons subtracts, is unchecked, as are the density, the permittivity and the bonds.", "properties": {}}, "caveats": ["The potential feels no long-range field, and it sets where the ions near the interface end up, and so the interface's dipole. Melting eight pairs again in r²SCAN moved their mean barriers by up to 0.7 eV, and the standard errors leave that out.", "A stack has a gap if r²SCAN gives it over 0.3 eV at its one k-point. The others are averaged in, and the mean is unsound if they are the majority.", "By our own rule, a cell is partly crystallised if its cations' strongest Bragg peak is over half a perfect crystal's. Glassy ones have 0.15 to 0.4 of it, and some lie between.", "The hybrid's gaps of these glasses can miss those of real films by about 2 eV either way. Silica's is 9.9 eV against a measured 8.9 (Afanas'ev and Stesmans, 2000)."], "against_photoemission": "This very pair wasn't compared. In the check's Y₂O₃ on Si, the insulator's conduction edge over the channel's valence edge is 0.13 eV below the median of 2 series of measurements (whose values span 0.4 eV), and the barrier for holes is 0.14 eV below the median of 2 series of measurements (whose values span 0.8 eV). Nitrogen moves the valence edge, and this design may miss by another amount.", "percent_of_stacks_with_a_gap": 87.5, "channel_gap_ev": 1.117, "values": {"electron_barrier_ev": 1.19, "hole_barrier_ev": 1.541, "insulator_gap_ev": 3.848, "density_g_cm3": 4.898, "optical_permittivity": 4.344}, "standard_errors_of_sampling": {"electron_barrier_ev": 0.122, "hole_barrier_ev": 0.088, "insulator_gap_ev": 0.118, "density_g_cm3": 0.02, "optical_permittivity": 0.03}, "standard_deviation_between_stacks_ev": 0.198, "with_the_glass_edges_from": {"r2scan": {"electron_barrier_ev": 0.794, "hole_barrier_ev": 0.836}, "hse06": {"electron_barrier_ev": 0.962, "hole_barrier_ev": 1.373}, "dielectric_dependent_pbe0_at_rest": {"electron_barrier_ev": 1.25, "hole_barrier_ev": 1.665}}, "tests_of_the_structures": {"stacks": {"calculated": 10, "passed": 8, "partly_crystallised": 2}, "cells_of_the_glass": {"calculated": 6, "passed": 5, "partly_crystallised": 1}}, "definitions": "The barrier for holes is the channel's valence edge less the insulator's, and that for electrons is the insulator's conduction edge less the channel's. By our own rule, the glass's valence edge passes over one filled level for every 20 anions, which in oxides usually puts it 0.2 to 0.7 eV under the highest, and with nitrogen can put it further. Its conduction edge passes over up to as many empty levels that are spread over fewer than ten atoms.", "run_times": ["r²SCAN and HSE06 on the channel's crystal in our DFT code (8 atoms): 26 s on 16 vCPUs (Intel Xeon).", "melt, quench and vibrations of the glass with PET-MAD, 6 runs (97 atoms): 2,168 to 2,797 s each on 4 vCPUs (AMD EPYC).", "r²SCAN relaxation of the glass in our DFT code, 6 runs (97 atoms): 116 to 589 s each on 16 vCPUs (AMD EPYC, Intel Xeon).", "levels of the glass in our DFT code, once with HSE06 and twice with dielectric-dependent PBE0, 6 runs (97 atoms): 223 to 347 s each on 16 vCPUs (AMD EPYC).", "melt and quench of the insulator on the channel with PET-MAD, 10 runs (216 atoms): 533 to 1,478 s each on 16 vCPUs (AMD EPYC, Intel Xeon).", "r²SCAN relaxation of the stack in our DFT code, 10 runs (216 atoms): 101 to 338 s each on 16 vCPUs (AMD EPYC, Intel Xeon)."]}